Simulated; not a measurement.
{"formula": "Al2Se5", "space_group": "C2/m", "property": "Seebeck coefficient against doping and temperature", "of": {"carriers": "holes"}, "method": {"name": "Boltzmann equation at a constant relaxation time, on HSE06's bands with spin–orbit coupling", "program": "The DFT code and BoltzTraP2 26.3.1", "known_error": "In our only tests with gaps over 1 eV in r²SCAN, on three oxides and TiCoSb, whose gaps reach 2.2 eV, it fell short of all 14 measured coefficients, typically by a third. Our tests had bands that were fitted to HSE06's levels at fewer k-points."}, "notes": ["Each mass is that of one parabolic band with as many holes and the same conductivity or Seebeck coefficient.", "The values without an axis are for grains of all orientations side by side. In so low a symmetry the axes are the conductivity's principal ones, which are found anew at each doping and temperature.", "While one sign of carrier conducts, the coefficient depends on how the relaxation time changes with energy, and not on its length. The second set of values has scattering in proportion to the density of states, which in doped crystals missed measurements by more, nearly always falling short, and sometimes had the wrong sign.", "The highest power factor is sought among the dopings of 10¹⁷ to 10²¹ per cm³ that give the coefficient the carriers' own sign, and leave the Fermi level within 0.5 eV of the gap.", "Doping only moves the Fermi level in the static crystal's bands, which is crude at 10²¹ per cm³. Phonon drag and polarons are left out, and whether the crystal can be so doped or so heated isn't calculated.", "The remaining notes are on the crystal's structure and ground state.", "The gap in r²SCAN+rVV10 is typically 20 to 30% too narrow, by our tests."], "values": {"net_doping_per_cm3": [1e+18, 1e+19, 1e+20, 1e+21], "seebeck_coefficient_microvolt_per_K": {"300 K": [578, 381, 197, 60], "600 K": [673, 475, 280, 103], "900 K": [720, 522, 325, 137]}, "seebeck_coefficient_with_scattering_by_density_of_states_microvolt_per_K": {"300 K": [513, 316, 133, 25], "600 K": [609, 411, 218, 58], "900 K": [666, 467, 272, 95]}, "seebeck_coefficient_by_axis_microvolt_per_K": {"best conducting": {"300 K": [578, 381, 197, 59], "600 K": [673, 475, 280, 102], "900 K": [720, 522, 325, 137]}, "second": {"300 K": [570, 373, 188, 59], "600 K": [666, 468, 274, 102], "900 K": [714, 516, 319, 132]}, "third": {"300 K": [622, 424, 232, 71], "600 K": [700, 502, 305, 117], "900 K": [737, 538, 340, 145]}}, "conductivity_over_relaxation_time_1e18_per_ohm_m_s": {"300 K": [0.049, 0.48, 4.6, 34], "600 K": [0.038, 0.38, 3.7, 29], "900 K": [0.03, 0.3, 2.9, 24]}, "conductivity_over_relaxation_time_by_axis_1e18_per_ohm_m_s": {"best conducting": {"300 K": [0.11, 1.1, 11, 80], "600 K": [0.089, 0.88, 8.6, 67], "900 K": [0.07, 0.7, 6.8, 56]}, "second": {"300 K": [0.026, 0.26, 2.4, 16], "600 K": [0.019, 0.19, 1.8, 14], "900 K": [0.015, 0.15, 1.4, 11]}, "third": {"300 K": [0.0063, 0.064, 0.69, 6.9], "600 K": [0.0066, 0.066, 0.66, 6.0], "900 K": [0.0058, 0.058, 0.57, 5.1]}}, "undoped_seebeck_coefficient_microvolt_per_K": {"900 K": -437}, "undoped_seebeck_coefficient_with_scattering_by_density_of_states_microvolt_per_K": {"900 K": -936}, "undoped_seebeck_coefficient_by_axis_microvolt_per_K": {"best conducting": {"900 K": -469}, "second": {"900 K": -367}, "third": {"900 K": -140}}, "undoped_conductivity_over_relaxation_time_1e18_per_ohm_m_s": {"900 K": 5.2e-05}, "undoped_conductivity_over_relaxation_time_by_axis_1e18_per_ohm_m_s": {"best conducting": {"900 K": 0.00013}, "second": {"900 K": 2.4e-05}, "third": {"900 K": 8e-06}}, "undoped_carriers_of_each_sign_per_cm3": {"900 K": 550000000000000.0}, "fermi_level_below_the_valence_band_top_eV": {"300 K": [-0.11, -0.05, 0.02, 0.15], "600 K": [-0.28, -0.16, -0.04, 0.13], "900 K": [-0.48, -0.3, -0.12, 0.09]}, "conductivity_mass_in_electron_masses": {"300 K": [0.58, 0.58, 0.61, 0.82], "600 K": [0.74, 0.74, 0.76, 0.98], "900 K": [0.94, 0.94, 0.96, 1.2]}, "seebeck_mass_in_electron_masses": {"300 K": [1.9, 1.9, 2.0, 2.0], "600 K": [2.0, 2.0, 2.0, 1.9], "900 K": [1.9, 1.9, 1.9, 1.8]}, "highest_power_factor_over_relaxation_time_1e10_W_per_m_K2_s": {"300 K": 20, "600 K": 39, "900 K": 49}, "doping_at_that_power_factor_per_cm3": {"300 K": 3e+20, "600 K": 4e+20, "900 K": 6e+20}, "seebeck_coefficient_at_that_power_factor_microvolt_per_K": {"300 K": 136, "600 K": 171, "900 K": 182}, "gap_of_these_bands_eV": 2.01}, "structure": {"cell": {"a": 12.763, "b": 3.777, "c": 9.018, "beta": 126.53}, "sites": [["Al", "4i", 0.3734, 0, 0.6049], ["Se", "2a", 0, 0, 0], ["Se", "4i", 0.1794, 0, 0.5996], ["Se", "4i", 0.4168, 0, 0.1169]], "relaxed_in": "r²SCAN+rVV10", "starting_structure": "a calculated one from the Alexandria database"}, "ground_state": {"method": "r²SCAN+rVV10", "program": "dft", "energy_above_hull_meV_per_atom": 36, "magnetic_order": "none"}, "notes_on_the_results": {"notes": ["HSE06's levels were calculated at every k-point. A rough fit to them, from r²SCAN's bands, served only to choose the first of those k-points.", "The bands have a gap of 2.01 eV, against a gap of 1.53 eV in r²SCAN with spin–orbit coupling.", "Within 0.3 eV of their top, the valence bands have maxima at a point near k = (0.01, 0.19, 0.01) (2 valleys) and at the zone-boundary point k = (0, 0, 0.5) (one valley, 0.04 eV lower). Here k is in the reciprocal axes of the conventional cell. Valleys with a barrier of under 15 meV between them count as one. Where two bands cross, the interpolation can make the crossing look like a valley.", "The sums count the calculated bands' states within 1.2 eV of the band edges, with BoltzTraP2's limit on the Fermi function's argument (fd._FD_XMAX) set to 60. For the second set, our script finds the mean squared velocity at each energy in bins of 0.005 meV, on up to eight randomly shifted k-meshes.", "BoltzTraP2 interpolated the bands from 535 k-points that symmetry leaves distinct, and misses further points near the edges by about 1 meV. As a check, the sums were repeated with those further points in the interpolation, with other random shifts. That changes the given tables of Seebeck coefficients and conductivities by 1% or less, with a coefficient's size taken as at least 86 μV/K and at most 500.", "The undoped values hang on the gap, and the coefficient above all on the assumption that electrons and holes have the same relaxation time. At 900 K they hold only for a perfect crystal, since a real one's defects can outnumber so few carriers. At 300 and 600 K so few carriers cross the gap that they aren't given."]}, "run_times": {"this_property": ["r²SCAN single point, 2 runs (7 atoms): 6 s (60 k-points) and 9 s (240 k-points) on 4 vCPUs (AMD EPYC).", "r²SCAN single point with band energies, 5 runs (7 atoms, 60 k-points): from 6 s (bands at 10 k-points) to 13 s (bands at 116 k-points) on 4 vCPUs (AMD EPYC), summing to 40 s.", "r²SCAN+SOC single point with band energies, 6 runs (7 atoms, 60 k-points): from 6 s (bands at 12 k-points) to 33 s (bands at 163 k-points) on 16 vCPUs, summing to 2.0 min.", "Gaussian-process model of a hybrid's correction to the bands, 4 runs: 1 to 2 s each on 4 vCPUs (Intel Xeon), summing to 7 s.", "HSE06+SOC single point with band energies, 3 runs (7 atoms, 24 k-points, light settings): from 35 s (bands at 19 k-points) to 2.4 min (bands at 24 k-points) on 16 vCPUs, summing to 5.2 min.", "HSE06+SOC single point with band energies, 5 runs (7 atoms, 24 k-points, light settings): from 1.8 min (bands at 2 k-points) to 21 min (bands at 194 k-points) on 16 vCPUs (Intel Xeon), summing to 50 min.", "BoltzTraP2, band interpolation and Boltzmann transport, 2 runs (7 atoms, 6 bands): 17 s (575 irreducible k-points) and 21 s (535 irreducible k-points) on 4 vCPUs (AMD EPYC).", "BoltzTraP2, band interpolation and search for valleys (7 atoms, 6 bands, 535 irreducible k-points): 6 s on 4 vCPUs (AMD EPYC).", "Together these used 15 vCPU-hours."]}}